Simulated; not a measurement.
{"formula": "Ag2WO4", "space_group": "Fd-3m", "property": "the band gap in the modified Becke–Johnson potential, a semilocal stand-in for a hybrid", "method": {"name": "the mBJ potential, starting from the crystal as relaxed in r²SCAN", "program": "VASP 6.6.1", "run_in": "mBJ", "in_general": "Tran and Blaha's potential (2009) is made for gaps. It is self-consistent on the ground state's structure and magnetic order, without spin–orbit coupling. In our tests against measured gaps, it erred by 0.2 eV without bias for 29 common s–p semiconductors, where r²SCAN was 0.55 too low. mBJ averaged 0.7 too low for wide-gap insulators, 0.4 for empty d shells and 1.3 for copper(I). Open d shells can be far off. VASP gives the potential and its levels, and our own scripts find the band edges.", "caveats": ["The authors of mBJ fitted its two parameters to the measured band gaps of 23 solids, and this crystal may have been among them."]}, "values": {"band_gap_in_mBJ_in_eV": 3.53, "excess_of_the_least_direct_gap_over_the_band_gap_in_mBJ_in_eV": 0}, "structure": {"origin_choice": 2, "cell": {"a": 9.345}, "sites": [["Ag", "16c", 0, 0, 0], ["W", "8b", 0.375, 0.375, 0.375], ["O", "32e", 0.2646, 0.2646, 0.2646]], "relaxed_in": "r²SCAN", "starting_structure": "a calculated one from the Open Quantum Materials Database"}, "notes_on_the_results": {"notes": ["Band gap in mBJ, by VASP, on the structure that r²SCAN gave: 3.53 eV, direct, at Γ.", "The potential's strength c, which follows from the cell's mean of |∇ρ|/ρ, is 1.42. Becke and Johnson's own potential has c = 1.", "Band gap in r²SCAN itself, by our DFT code in the ground state: 2.11 eV, direct, at Γ."]}, "run_times": {"this_calculation": ["VASP, mBJ ground state and band-edge search (14 atoms, 4×4×4 k-mesh): 7.0 min on 16 vCPUs (AMD EPYC)."]}}